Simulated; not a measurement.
{"formula": "CsKAu2Se2", "space_group": "Amm2", "property": "relaxed structure and formation energy", "method": {"name": "r²SCAN+rVV10", "program": "our DFT code"}, "notes": ["A learned potential took the relaxation's first steps, and DFT finished it. No distortion of lower symmetry was looked for, except any that an order of spins or orbitals brings, so the crystal may be unstable against one.", "The values with spin–orbit coupling rest on a further run, with no atom moved. All the others leave it out. In our tests on six compounds, our DFT code and VASP differed by 0.01 eV per atom on average in the coupling's effect on the formation energy.", "The hull is built from a list of measured and predicted phases of these elements, in the same method. Most of those were relaxed by a learned potential and then loosely by DFT, which in a few left the potential's cell as it was.", "In our tests the cohesive energies of 22 transition metals missed by 0.4 eV per atom on average, and a compound carries its elements' errors in proportion.", "A label such as Se1 counts that element's sites, in the structure's order.", "The formation energy is relative to bcc Cs, bcc K, fcc Au and trigonal Se.", "Our list of phases has no other structure of this formula, so none was compared.", "The gap in r²SCAN+rVV10 is typically 20 to 30% too narrow, by our tests."], "structure": {"cell": {"a": 6.64, "b": 6.808, "c": 8.557}, "sites": [["Cs", "2a", 0, 0, 0], ["K", "2b", 0.5, 0, 0.2732], ["Au", "4c", 0.2478, 0, 0.6205], ["Se", "2a", 0, 0, 0.4101], ["Se", "2b", 0.5, 0, 0.8265]], "relaxed_in": "r²SCAN+rVV10", "before_relaxation": {"source": "a calculated one from the Open Quantum Materials Database", "space_group": "Amm2", "cell": {"a": 7.187, "b": 7.014, "c": 8.614}, "sites": [["Cs", "2a", 0, 0, 0], ["K", "2b", 0.5, 0, 0.2767], ["Au", "4c", 0.2502, 0, 0.6237], ["Se", "2a", 0, 0, 0.4282], ["Se", "2b", 0.5, 0, 0.8188]]}}, "values": {"formation_energy_eV_per_atom": -0.811, "energy_above_hull_meV_per_atom": 19, "cohesive_energy_eV_per_atom": 3.27, "band_gap_eV": 1.99, "gap_is_direct": false, "least_direct_gap_eV": 2.33, "density_g_per_cm3": 6.21, "volume_Å3_per_atom": 32.24, "magnetic_order": "none", "formation_energy_with_spin_orbit_eV_per_atom": -0.796, "band_gap_with_spin_orbit_eV": 1.89, "least_direct_gap_with_spin_orbit_eV": 2.23, "dimensions_of_bonding": 3, "is_polar": true, "nearest_neighbours_Å": {"Au–Se": 2.43, "K–Au": 3.41, "Cs–Se": 3.49}, "neighbours": {"Cs": "5 Se (2 at 3.49, 1 at 3.51 and 2 at 3.64 Å), 6 Au (2 at 3.64 and 4 at 3.92 Å) and 2 K at 4.06 Å", "K": "6 Au (2 at 3.41 and 4 at 4.01 Å), 5 Se (2 at 3.43, 2 at 3.52 and 1 at 3.82 Å) and 2 Cs at 4.06 Å", "Au": "2 Se at 2.43 and 2.44 Å (179° apart), 2 Au at 3.29 and 3.35 Å, 3 K (1 at 3.41 and 2 at 4.01 Å) and 3 Cs (1 at 3.64 and 2 at 3.92 Å)", "Se1": "2 Au at 2.44 Å (85° apart), 3 Cs (2 at 3.49 and 1 at 3.51 Å) and 2 K at 3.52 Å", "Se2": "2 Au at 2.43 Å (87° apart), 3 K (2 at 3.43 and 1 at 3.82 Å) and 2 Cs at 3.64 Å"}, "lowest_mixture_of_other_formulas": [{"formula": "CsAuSe", "space_group": "Cmcm", "share_of_atoms": 0.5, "formation_energy_eV_per_atom": -0.857, "structure_is_from": "the Materials Project"}, {"formula": "KAuSe", "space_group": "Cmcm", "share_of_atoms": 0.5, "formation_energy_eV_per_atom": -0.803, "structure_is_from": "the Materials Project"}], "energy_above_that_mixture_meV_per_atom": 19}, "notes_on_the_results": {"notes": ["No moments survive from a start with parallel spins.", "The band gap is indirect, from the zone-boundary point k = (0, 0, 1) to a point near k = (0, 0, 0.15). The least direct gap lies at a point near k = (0, 0, 0.18). Here k is in the reciprocal axes of the conventional cell."], "on_the_method": {"known_error": "On compounds with a large volume per atom in our tests, it missed measured formation enthalpies by 0.06 eV per atom and volumes by 1.7% on average. Its competing phases and elements may have used any of our builds. Put on one zero, their energies agreed within 0.13 meV per atom in nine of ten, but about one magnetic run in fifty ended in another state."}}, "run_times": {"relaxation_and_ground_state": ["The learned potential PET-MAD, first guess at the structure, which DFT may not use (6 atoms): 18 s on 4 vCPUs (Intel Xeon).", "Our DFT code, r²SCAN+rVV10 single point, 3 runs (6 atoms): from 12 s (32 k-points) to 27 s (60 k-points, spin-polarised) on 4 vCPUs (Intel Xeon), summing to 63 s.", "Our DFT code, r²SCAN+rVV10 relaxation (6 atoms, 60 k-points, 7 steps): 28 s on 4 vCPUs (Intel Xeon).", "Our DFT code, r²SCAN+rVV10 single point with band energies, 5 runs (6 atoms, 60 k-points): from 15 s (bands at 8 k-points) to 25 s (bands at 76 k-points) on 4 vCPUs (Intel Xeon), summing to 94 s.", "Our DFT code, r²SCAN+rVV10+SOC single point with band energies (6 atoms, 32 k-points, bands at 14 k-points): 34 s on 4 vCPUs (Intel Xeon).", "Together these used 16 vCPU-minutes."]}}